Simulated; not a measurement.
{"formula": "RuTe2", "space_group": "Pa-3", "property": "point defect", "of": {"defect": "N on Te's site"}, "method": {"name": "r²SCAN supercell at one k-point, searched from several starting structures in PBEsol, corrected for its size, and set against HSE06's band edges", "program": "VASP 6.6.1, with our DFT code for the band edges and the permittivity, and pydefect 0.10.1 for the correction", "known_error": "Twenty-four acceptors' levels were 0.26 eV from measured ones on average, and mostly too deep; formation energies were 0.5 eV off for Schottky and Frenkel pairs, nearly all in halides, and a like calculation of neutral oxygen vacancies was 0.8 eV off."}, "notes": ["Charges from +3 to −1 were calculated, in a supercell of 48 atoms whose images lie 11.2 Å apart. There, at one mean-value k-point, away from Γ, VASP relaxed 16 defect structures with PBEsol, and then, with r²SCAN, the best at each charge that the defect held. A relaxation stops, often at its first step in the second functional, once it is predicted to gain under 4 meV more in the first or 8 meV in the second, and that gain is counted. One that runs out of steps may have up to 50 meV left. The size correction (after Kumagai and Oba) uses a static permittivity of 23, from our DFT code's perturbation theory with r²SCAN. That functional gives this crystal a direct gap of only 0.51 eV, so the permittivity is a rough one, from a coarse k-mesh that avoids the points of high symmetry.", "N₂ is taken as no richer than at 1000 K and 1 bar, and all else is at 0 K.", "Only the nearest neighbours are listed, so longer bonds may be left out.", "The remaining notes are on the crystal's structure and ground state.", "A real form can lie above another if it is made at high pressure or temperature. DFT can also misrank two forms, as r²SCAN puts rutile above anatase, and hcp Co above bcc."], "caution": "Some of these results are doubtful; see the notes after them.", "structure": {"cell": {"a": 6.442}, "sites": [["Ru", "4a", 0, 0, 0], ["Te", "8c", 0.3734, 0.3734, 0.3734]], "relaxed_in": "r²SCAN", "starting_structure": "a measured one from the Crystallography Open Database"}, "values": {"host_band_gap_eV": 0.74, "stable_charges": [3, 2, 1], "further_charges_may_be_stable": true, "transition_levels": [{"charges": "+3/+2", "above_valence_band_eV": 0.43, "below_conduction_band_eV": 0.3}, {"charges": "+2/+1", "above_valence_band_eV": null, "below_conduction_band_eV": null}], "formation_energy_with_fermi_level_at_valence_band_top_eV": {"+3": 2.45, "+2": 2.89, "+1": null}, "formation_energy_with_fermi_level_in_mid_gap_eV": 3.56, "growth_for_these_energies": {"favours_the_defect": "most", "chemical_potentials_from_elements_at_0_K_eV": {"N": -1.03, "Te": -0.58}, "in_equilibrium_with": ["N₂ gas at 1000 K and 1 bar", "elemental Ru"]}, "unpaired_electrons": {"+3": 0, "+2": 1}}, "ground_state": {"method": "r²SCAN", "program": "our DFT code", "energy_above_hull_meV_per_atom": 11, "magnetic_order": "none"}, "notes_on_the_results": {"notes": ["Aligned by the mean electrostatic potential, HSE06's valence-band top lies 0.37 eV below r²SCAN's, and its conduction-band bottom 0.07 eV above r²SCAN's, whose gap is 0.30 eV with the supercell's settings. These values leave out spin–orbit coupling, which narrows the ground state's gap by 0.02 eV. Unless it is said below, a deep level stays put while those edges move, so its depth changes by that edge's shift.", "The level (+2/+1) isn't given: a further electron may well be held like the one before it, but this method can't show how deeply. It isn't known whether the defect can turn negative.", "At a charge of +2, with one unpaired electron and 76% of the atoms' spin on one Te and three Ru, it has 2 Ru at 1.84 Å, where Te had 3 Ru at 2.67 Å and 1 Te at 2.82 Å (of which 1 Ru is now 3.67 Å away and 1 Te is now 3.28 Å away), and lies 1.0 Å off the site. At a charge of +3, it has 2 Ru at 1.83 Å, where Te had 3 Ru at 2.67 Å and 1 Te at 2.82 Å (of which 1 Ru is now 3.69 Å away and 1 Te is now 3.37 Å away), and lies 1.0 Å off the site.", "These further numbers aren't settled. By r²SCAN's own states, at +3, +2, +1 and −1, (+2/+1) lies 0.03 eV inside the conduction band.", "Whether a charge more negative than +1 is stable isn't known, since that turns on an energy that this method can't give.", "These numbers aren't settled, and are only for information. With the Fermi level at the valence-band top, the formation energy came out at 3.60 eV or less at a charge of +1, 4.33 eV or less at 0 and 6.03 eV at −1. A bound isn't a run's energy, but that of the next charge with a weakly bound carrier added.", "The remaining notes are on the crystal's structure and ground state.", "The crystal lies 11 meV per atom above another structure of this formula, a measured one (COD 1528256) in space group Pnnm.", "In r²SCAN, a gap as narrow as this crystal's is often half the real one, or less."]}, "run_times": {"this_property": ["Our DFT code, r²SCAN single point (12 atoms, 32 k-points): 6 s on 4 vCPUs (AMD EPYC).", "Our DFT code, HSE06 single point with band energies (12 atoms, 54 k-points, bands at 2 k-points): 60 s on 16 vCPUs (AMD EPYC).", "Our DFT code, HSE06 single point (12 atoms, 54 k-points): 33 s on 16 vCPUs (AMD EPYC).", "Our DFT code, r²SCAN single point with band energies (12 atoms, 5×5×5 k-mesh, bands at 4 k-points): 8 s on 4 vCPUs (AMD EPYC).", "Our DFT code, r²SCAN DFPT permittivity and Born charges with their ground state (12 atoms, 32 k-points): 7.3 min on 4 vCPUs (AMD EPYC).", "Our DFT code, r²SCAN DFPT Γ-point phonons with their ground state (12 atoms, 32 k-points): 5.4 min on 16 vCPUs (AMD EPYC).", "pydefect, finite-size charge corrections, 16 runs: 2 to 3 s each on 4 vCPUs, summing to 34 s.", "Its runs, timed or not, include those on the perfect crystal, and any on an element, but not those behind its hull of competing phases."]}}